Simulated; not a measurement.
{"formula": "KPbDyBr6", "space_group": "P-31c", "property": "effective masses", "method": {"name": "r²SCAN+rVV10 without spin–orbit coupling or phonons, as the bare bands' conductivity masses, averaged over each edge's carriers at 300 K", "program": "Our DFT code and BoltzTraP2 26.3.1"}, "notes": ["A carrier's mass is the harmonic mean over directions.", "The distance to the next band is the least at one k-point, among the states within 0.1 eV of the edge.", "Spin–orbit coupling on its heavy atoms can change the masses markedly.", "Real 4f levels, which are left out, can lie within the gap, and then take the place of a band edge.", "Coordinates of k are in the reciprocal axes of the conventional cell.", "The remaining notes are on the crystal's structure and ground state.", "Dy is calculated as trivalent, with its 4f electrons held in the core, so their moment and levels are left out. Its PAW file is pslibrary's, regenerated with an added f projector that was set by agreement with VASP.", "The gap in r²SCAN+rVV10 is usually too narrow, but the 4f levels that are left out, above all Pr's and Tb's, can really lie inside a wide gap, and make the real one narrower still.", "With spin–orbit coupling a gap in r²SCAN+rVV10 is usually too narrow, so it needn't be nearer the real one than the gap without.", "The ground state's values with spin–orbit coupling are our DFT code's without it, plus the changes that VASP finds in r²SCAN, since our DFT code can't add it with our PAW files that hold 4f electrons in the core."], "caution": "Some of these results are doubtful; see the notes after them.", "structure": {"cell": {"a": 7.532, "c": 13.383}, "sites": [["K", "2b", 0, 0, 0], ["Pb", "2c", "1/3", "2/3", 0.25], ["Dy", "2d", "2/3", "1/3", 0.25], ["Br", "12i", 0.0229, 0.3749, 0.6285]], "relaxed_in": "r²SCAN+rVV10", "starting_structure": "a calculated one from the Alexandria database"}, "values": {"electron_mass_mₑ": 3.1, "electron_masses_by_direction_mₑ": {"in the ab plane": 2.8, "along c": 4.0}, "electron_density_of_states_mass_mₑ": 3.2, "effective_density_of_conduction_states_at_300_K_per_cm3": 1.4e+20, "conduction_bottom_at": "Γ", "distance_to_the_next_conduction_band_eV": 0.0, "hole_mass_mₑ": 5.9, "hole_masses_by_direction_mₑ": {"in the ab plane": 5.5, "along c": 6.8}, "hole_density_of_states_mass_mₑ": 11, "effective_density_of_valence_states_at_300_K_per_cm3": 8.7e+20, "valence_top_at": "near k = (0.37, −0.19, 0.03)", "distance_to_the_next_valence_band_eV": 0.0}, "ground_state": {"method": "r²SCAN+rVV10", "program": "our DFT code", "energy_above_hull_meV_per_atom": 27, "magnetic_order_without_4f_moments": "none"}, "notes_on_the_results": {"notes": ["The remaining notes are on the crystal's structure and ground state.", "The ground state's band edges weren't searched for again with spin–orbit coupling, so its gap with that may be too wide."], "on_the_method": {"known_error": "We have no test on bands as narrow as its electrons' and holes', whose masses depend strongly on the functional, and whose real carriers often hop as small polarons."}}, "run_times": {"this_property": ["Our DFT code, r²SCAN+rVV10 single point with band energies, 5 runs (18 atoms, 18 k-points): from 9 s (bands at 17 k-points) to 69 s (bands at 320 k-points) on 16 vCPUs (Intel Xeon), summing to 3.1 min.", "Our DFT code, r²SCAN+rVV10 single point with band energies (18 atoms, 18 k-points, bands at 1 k-point): 15 s on 4 vCPUs (Intel Xeon).", "BoltzTraP2, band interpolation and Boltzmann transport (18 atoms, 15 bands, 232 irreducible k-points): 5 s on 4 vCPUs (Intel Xeon).", "Together these used 50 vCPU-minutes."]}}